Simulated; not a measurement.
{"formula": "RaBe2N2", "space_group": "I4/mcm", "property": "spin–orbit splittings at the band edges", "method": {"name": "r²SCAN with spin–orbit coupling", "program": "dft", "known_error": "In our tests on 11 semiconductors with no atom heavier than tellurium, r²SCAN's split-off energies were typically 5% under the measured ones (in Carrier and Wei, arXiv:cond-mat/0403409), while its gaps are usually too narrow, and its spin splittings have had only one test against measurement (Sakano et al., arXiv:1205.3005)."}, "notes": ["The bands, and so the gap, were made self-consistent with spin–orbit coupling, with no atom moved.", "The crystal has an inversion, which with time reversal keeps every level twofold, so no band's spins are split.", "The remaining notes are on the crystal's structure and ground state.", "Nearly all the compounds of Ra from which the hull is built are copies of like elements' compounds, so a missing competing phase is likelier than usual.", "The gap in r²SCAN is typically 20 to 30% too narrow, by our tests."], "values": {"r²SCAN_gap_without_the_coupling_eV": 1.17, "r²SCAN_gap_with_the_coupling_eV": 1.11, "valence_top_at": "Γ", "conduction_bottom_at": "Γ", "valence_spin_splitting_meV": 0, "valence_spin_splitting_coefficient_α_eV_Å": 0, "conduction_spin_splitting_meV": 0, "conduction_spin_splitting_coefficient_α_eV_Å": 0}, "structure": {"cell": {"a": 5.671, "c": 8.864}, "sites": [["Ra", "4a", 0, 0, 0.25], ["Be", "8h", 0.1289, 0.6289, 0], ["N", "8h", 0.3346, 0.8346, 0]], "relaxed_in": "r²SCAN", "starting_structure": "a guess, made by putting other elements into another crystal's structure, with its cell estimated from like compounds, by learned potentials and a fit to DFT's volumes"}, "ground_state": {"method": "r²SCAN", "program": "dft", "energy_above_hull_meV_per_atom": 0, "magnetic_order": "none"}, "notes_on_the_results": {"notes": ["Without the coupling, neither edge is a threefold level that lies clear of the other bands, so no split-off energy is given."]}, "run_times": {"this_property": ["r²SCAN+SOC single point with band energies (10 atoms, 75 k-points, with a search for the band edges over many further k-points): 42 s on 16 vCPUs (Intel Xeon)."]}}